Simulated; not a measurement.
{"formula": "Ta3SeBr7", "space_group": "P3m1", "property": "orbital make-up of the electronic states", "method": {"name": "r²SCAN+rVV10, with Löwdin's projections of the states", "program": "our DFT code", "known_error": "In our tests on 61 crystals, our DFT code and VASP agreed within 0.05 eV on a centre and 1 point on a share nine times in ten, but another choice of orbitals often changes a share by 10 to 60% of itself, and typically moves a centre by 0.1 eV, or by 0.3 for an early metal's d and 0.7 for a metal's p."}, "notes": ["Our DFT code projects the states on free atoms' orbitals, made orthogonal by Löwdin's method, and our own script averages over energy, so counts and shares are approximate.", "A shell's centre is the mean energy of the middle 80% of its filled states, over all its element's atoms, and its marks are the means around their 10% and 90% points. Its count includes its share of the bonds, so a formally empty shell has one too.", "Energies are from the valence-band top, and states are counted down to −17 eV. A shell may have gaps between its marks, so its centre is a mean and needn't be a level. Weight in a distant band can pull a mark far out, and the centre too.", "The shares of the highest filled and the lowest empty state are means over any states that are degenerate with them. Those within 0.3 eV can differ, since a flatter band nearby can outweigh that state.", "The rest of the states lies in shells that aren't named, such as most elements' outer s, or in no orbital, as between the atoms. Most metals' empty p shells aren't projected on, so their neighbours' counts and shares take in part of that weight.", "These states are calculated without spin–orbit coupling, which would split Br 4p, Se 4p and Ta 5d."], "caution": "The crystal's structure or ground state is in some doubt; see the notes after the results.", "values": {"filled_shells": {"Ta 5d": {"electrons_per_atom": 3.9, "centre_eV": -2.68, "lower_mark_eV": null, "upper_mark_eV": -0.1}, "Se 4p": {"electrons_per_atom": 4.3, "centre_eV": -3.07, "lower_mark_eV": -5.3, "upper_mark_eV": -1.4}, "Br 4p": {"electrons_per_atom": 5.2, "centre_eV": -3.96, "lower_mark_eV": -5.8, "upper_mark_eV": -2.2}}, "shares_within_0.3_eV_of_the_valence_band_top_percent": {"Ta 5d": 82, "Br 4p": 10, "Se 4p": 5, "the rest": 3}, "shares_within_0.3_eV_of_the_conduction_band_bottom_percent": {"Ta 5d": 71, "Br 4p": 24, "Se 4p": 1, "the rest": 4}, "shares_of_the_highest_filled_state_percent": {"Ta 5d": 80, "Br 4p": 13, "Se 4p": 4, "the rest": 3}, "shares_of_the_lowest_empty_state_percent": {"Ta 5d": 72, "Br 4p": 23, "Se 4p": 1, "the rest": 5}}, "structure": {"cell": {"a": 7.101, "c": 6.464}, "sites": [["Ta", "3d", 0.1345, 0.8655, 0], ["Se", "1a", 0, 0, 0.2935], ["Br", "1b", "1/3", "2/3", 0.7823], ["Br", "3d", 0.5013, 0.4987, 0.2195], ["Br", "3d", 0.8307, 0.1693, 0.7383]], "relaxed_in": "r²SCAN+rVV10", "starting_structure": "a calculated one, made by putting other elements into a structure from the Materials Project or the Crystallography Open Database and relaxing it with the learned potential PET-OMat"}, "ground_state": {"method": "r²SCAN+rVV10", "program": "our DFT code", "energy_above_hull_meV_per_atom": 0, "magnetic_order": "none"}, "notes_on_the_results": {"notes": ["Part of Ta 5d lies far down, among the s bands, which pull its lower mark down to −8.4 eV, so that isn't given as a value.", "The remaining notes are on the crystal's structure and ground state.", "At its size, the gap in r²SCAN+rVV10 is typically 20 to 40% too narrow, by our tests, and can be under half the real one."]}, "run_times": {"this_property": ["Our DFT code, r²SCAN+rVV10 single point with density of states (11 atoms, 5×5×5 k-mesh, 9×9×9 k-mesh for the density of states): 20 s on 16 vCPUs (AMD EPYC)."]}}